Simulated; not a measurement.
{"formula": "Sc2ReB6", "space_group": "Pbam", "property": "plasma frequency and Fermi velocity", "method": {"name": "r²SCAN", "program": "The DFT code and BoltzTraP2 26.3.1", "known_error": "In our tests on 28 metals, its plasma frequencies missed the measured ones by 13% in the median and were mostly too high, most of all in the magnets Fe and FeSn, at 1.7 and 2.6 times the measured."}, "notes": ["BoltzTraP2 interpolated the bands from 750 irreducible k-points. The sums over the Fermi surface are at 300 K, without spin–orbit coupling. The plasma frequency is Drude's, unscreened. All electrons are taken to have one mean free path λ, which isn't calculated. Correlations that make electrons heavier are left out."], "values": {"plasma_frequency_eV": 2.43, "rms_fermi_velocity_1e5_m_per_s": 3.09, "resistivity_times_mean_free_path_1e-16_ohm_m2": 30.0, "lowest_plasma_frequency_eV": 1.53, "highest_plasma_frequency_eV": 3.48, "resistivity_times_mean_free_path_along_best_axis_1e-16_ohm_m2": 15.4, "resistivity_times_mean_free_path_along_worst_axis_1e-16_ohm_m2": 65.9}, "structure": {"cell": {"a": 8.898, "b": 11.174, "c": 3.51}, "sites": [["Sc", "4g", 0.0563, 0.1294, 0], ["Sc", "4g", 0.1779, 0.4137, 0], ["Re", "4g", 0.1398, 0.68, 0], ["B", "4h", 0.0207, 0.2878, 0.5], ["B", "4h", 0.0531, 0.5653, 0.5], ["B", "4h", 0.0976, 0.973, 0.5], ["B", "4h", 0.13, 0.8177, 0.5], ["B", "4h", 0.2049, 0.2362, 0.5], ["B", "4h", 0.2468, 0.0787, 0.5]], "relaxed_in": "r²SCAN", "starting_structure": "a calculated one from the Materials Project"}, "ground_state": {"method": "r²SCAN", "program": "dft", "energy_above_hull_meV_per_atom": 0, "magnetic_order": "none"}, "notes_on_the_results": {"notes": ["The plasma frequency is 3.48 eV along c, 1.82 along a and 1.53 along b, with a root mean square of 2.43. On their own k-mesh, these sums have 0.23 states per eV and atom at the Fermi level.", "The resistivity times λ is 15.4 × 10⁻¹⁶ Ω m² along c, 50.1 along a and 65.9 along b, with a harmonic mean of 30.0."]}, "run_times": {"this_property": ["r²SCAN single point with band energies, 7 runs (36 atoms, 144 k-points): from 16 s (bands at 50 k-points) to 66 s (bands at 750 k-points) on 16 vCPUs (AMD EPYC), summing to 4.6 min.", "BoltzTraP2, band interpolation and Boltzmann transport, 4 runs (36 atoms, 7 bands): from 3 s (50 irreducible k-points) to 5 s (750 irreducible k-points) on 4 vCPUs (Intel Xeon), summing to 16 s.", "Together these used 74 vCPU-minutes."]}}